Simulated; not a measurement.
{"material": "amorphous B₀.₆Ta₀.₄O₁.₉ on monolayer MoSe₂", "family": "amorphous insulators on monolayer channels", "design": {"channel": "MoSe2", "host": "B", "guest": "Ta", "share": 0.4, "nitrogen": 0}, "what": "one periodic stack of amorphous B₀.₆Ta₀.₄O₁.₉ and monolayer MoSe₂, with two interfaces", "formula": "Mo12Ta18B28H8O91Se24", "method": "A stack is periodic, with one perfect trigonal prismatic sheet of 12 formula units between the two faces of a film of the insulator. The film was melted and quenched alone by the learned potential PET-MAD, with every mass set to 25 u, and four hydrogens on each face, which extra anions balance (two H₂O in an oxide). Restraints kept it within 21 Å, the anions apart, and each hydrogen on an anion near its face. That potential, with D3's dispersion, laid the sheet on the film and set the stack's height. Then r²SCAN+rVV10 relaxed its atoms for up to about eight steps at Γ, and r²SCAN at one other k-point lined up the sheet and the film's middle by the potentials at their atoms. The insulator's edges are medians over 6 cells of the glass alone, which PET-MAD quenched and r²SCAN relaxed. They are from PBE0 with 1/ε∞ of exact exchange, in one snapshot of PET-MAD's zero-point and 300 K vibrations. The sheet is cut from the 2H crystal, as r²SCAN+rVV10 relaxes that. Its edges are the free sheet's in HSE06, each moved as spin–orbit coupling moves r²SCAN's. The code is our DFT code, but for the crystal, the spin–orbit shifts and the glass's ε∞, which are VASP's.", "check_against_measurements": {"summary": "This method failed its check, against 20 barriers for holes by photoemission on MoS₂ and WS₂ of one or more layers. A change of insulator was 1.31 eV off (root mean square), where 0.5 was allowed and predicting no change gives 1.28. The values were 1.0 eV off, and the worst, one each of TiO₂ and ZnO, 2.5 eV. Three changes of channel on silica were 0.95 eV off, against 0.57. Six conduction edges by internal photoemission were from 0.4 eV too low to 1.4 eV too high. These figures are from before hydrogen was tethered to the anions in the melt. The channel's gap, which the barrier for electrons subtracts, is unchecked, as are the density, the permittivity and the bonds.", "properties": {}}, "caveats": ["The barriers rest on the dipoles of the film's faces, which the potential and the assumed amount of hydrogen set, and the standard errors leave that out. The potential feels no long-range field, and nothing keeps a film unpolarised. So a stack's barriers are for the film's middle, between faces whose own can differ by 2 eV. An insulator that is grown on a sheet may meet it quite differently, and its screening of the sheet's gap isn't included.", "A stack has a gap if r²SCAN gives it over 0.3 eV at its one k-point. The others are averaged in, and the mean is unsound if they are the majority.", "By our own rule, a cell is partly crystallised if its cations' strongest Bragg peak is over half a perfect crystal's. Glassy ones have 0.15 to 0.4 of it, and some lie between.", "The hybrid's gaps of these glasses can miss those of real films by about 2 eV either way. Silica's is 9.9 eV against a measured 8.9 (Afanas'ev and Stesmans, 2000).", "The quick quench leaves defects in some films, such as molecules of water, or silicon with under four anions."], "this_stack": {"electron_barrier_ev": 1.095, "hole_barrier_ev": 3.877, "r2scan_gap_at_one_k_point_ev": 1.878}, "mean_of_all_stacks": {"electron_barrier_ev": 1.151, "hole_barrier_ev": 3.82, "percent_with_a_gap": 100.0}, "partly_crystallised": false, "strongest_bragg_peak_of_the_cations": 0.224, "closest_pair_across_without_hydrogen": {"atoms": "Se–B", "angstrom": 2.99}, "hydrogens_on_no_anion": 0, "quench_ps": 14.7, "structure_from_learned_potential": {"lattice_angstrom": [[11.46, 0.0, 0.0], [-5.73, 9.924, 0.0], [0.0, 0.0, 26.017]], "sites_fractional": [["Mo", 0.1531, 0.6613, 0.0638], ["Se", 0.8197, 0.328, 0.9999], ["Se", 0.8207, 0.328, 0.1276], ["Mo", 0.3214, 0.9952, 0.064], ["Se", 0.9864, 0.6612, 0.0003], ["Se", 0.987, 0.6606, 0.128], ["Mo", 0.1529, 0.1618, 0.0643], ["Se", 0.8198, 0.8273, 0.0006], ["Se", 0.8196, 0.8288, 0.1281], ["Mo", 0.3206, 0.4955, 0.0641], ["Se", 0.9868, 0.1613, 0.0001], ["Se", 0.986, 0.1624, 0.1271], ["Mo", 0.4879, 0.8287, 0.064], ["Se", 0.154, 0.4956, 0.0001], ["Se", 0.1534, 0.4952, 0.1275], ["Mo", 0.4868, 0.3273, 0.064], ["Se", 0.1513, 0.9927, 0.0021], ["Se", 0.1535, 0.9943, 0.1268], ["Mo", 0.6537, 0.6617, 0.0645], ["Se", 0.3204, 0.328, 0.0005], ["Se", 0.3201, 0.3284, 0.1278], ["Mo", 0.8201, 0.995, 0.0639], ["Se", 0.4883, 0.6619, 0.0008], ["Se", 0.4866, 0.662, 0.128], ["Mo", 0.654, 0.1618, 0.0639], ["Se", 0.3206, 0.8283, 0.0004], ["Se", 0.3205, 0.8282, 0.1275], ["Mo", 0.8209, 0.4943, 0.0639], ["Se", 0.4875, 0.1618, 0.9999], ["Se", 0.4873, 0.1613, 0.1276], ["Mo", 0.985, 0.8261, 0.0646], ["Se", 0.6539, 0.4949, 0.0007], ["Se", 0.6535, 0.4941, 0.1276], ["Mo", 0.9865, 0.3285, 0.0635], ["Se", 0.6544, 0.9955, 0.0001], ["Se", 0.654, 0.9956, 0.1275], ["O", 0.0807, 0.1871, 0.6469], ["O", 0.7626, 0.8562, 0.3561], ["B", 0.9641, 0.89, 0.5146], ["B", 0.4146, 0.7327, 0.8569], ["O", 0.1958, 0.4242, 0.5045], ["O", 0.2058, 0.2584, 0.5551], ["O", 0.5103, 0.1325, 0.3145], ["O", 0.6686, 0.7348, 0.4524], ["O", 0.6122, 0.615, 0.7358], ["B", 0.6212, 0.2361, 0.289], ["O", 0.1479, 0.8388, 0.6352], ["O", 0.7179, 0.3594, 0.6096], ["O", 0.9609, 0.3851, 0.2957], ["O", 0.7573, 0.4771, 0.8379], ["Ta", 0.0078, 0.4182, 0.36], ["O", 0.4202, 0.7046, 0.8044], ["O", 0.2072, 0.624, 0.4728], ["B", 0.2577, 0.3514, 0.5174], ["O", 0.0349, 0.948, 0.4697], ["O", 0.8231, 0.3464, 0.6991], ["O", 0.6553, 0.5701, 0.3127], ["O", 0.9424, 0.4662, 0.7999], ["O", 0.4068, 0.6187, 0.4851], ["O", 0.4954, 0.9989, 0.4266], ["O", 0.7766, 0.1242, 0.7991], ["B", 0.1596, 0.05, 0.2421], ["O", 0.0819, 0.643, 0.5431], ["O", 0.3211, 0.028, 0.4617], ["O", 0.1545, 0.0452, 0.3795], ["Ta", 0.4463, 0.4447, 0.7072], ["O", 0.854, 0.1543, 0.6508], ["B", 0.3594, 0.2979, 0.3348], ["B", 0.8505, 0.4264, 0.8489], ["O", 0.5672, 0.2931, 0.4391], ["O", 0.3763, 0.3807, 0.494], ["O", 0.5794, 0.5931, 0.5587], ["O", 0.5384, 0.3694, 0.7595], ["O", 0.0967, 0.9153, 0.2539], ["O", 0.8104, 0.7334, 0.8107], ["O", 0.1914, 0.4636, 0.3655], ["O", 0.8372, 0.974, 0.7676], ["O", 0.6496, 0.3681, 0.2915], ["Ta", 0.9426, 0.9081, 0.7947], ["O", 0.5637, 0.1399, 0.6816], ["Ta", 0.8303, 0.0505, 0.3802], ["O", 0.0208, 0.8583, 0.553], ["B", 0.0647, 0.4731, 0.7884], ["B", 0.2691, 0.5545, 0.488], ["B", 0.7657, 0.859, 0.4722], ["O", 0.3366, 0.4308, 0.6518], ["O", 0.6383, 0.4441, 0.5099], ["O", 0.8214, 0.6204, 0.5849], ["B", 0.1243, 0.1253, 0.3509], ["O", 0.0286, 0.013, 0.8551], ["Ta", 0.3281, 0.4818, 0.8318], ["O", 0.3742, 0.2538, 0.6933], ["Ta", 0.7253, 0.2174, 0.6452], ["Ta", 0.4856, 0.9826, 0.3535], ["B", 0.5815, 0.8446, 0.7078], ["Ta", 0.2615, 0.2455, 0.6229], ["O", 0.6302, 0.9537, 0.7411], ["O", 0.7744, 0.2829, 0.8518], ["O", 0.9933, 0.0942, 0.3457], ["Ta", 0.5331, 0.5569, 0.4915], ["Ta", 0.0066, 0.7079, 0.5924], ["O", 0.1505, 0.4605, 0.8216], ["Ta", 0.6719, 0.5438, 0.7993], ["B", 0.6306, 0.3337, 0.4859], ["O", 0.2973, 0.115, 0.2393], ["O", 0.342, 0.077, 0.7852], ["O", 0.7968, 0.9772, 0.4472], ["B", 0.7181, 0.2009, 0.8111], ["Ta", 0.4747, 0.1804, 0.7389], ["O", 0.2971, 0.9905, 0.6963], ["O", 0.4922, 0.0396, 0.5159], ["O", 0.3208, 0.8214, 0.7686], ["B", 0.6132, 0.139, 0.5352], ["O", 0.9286, 0.4915, 0.893], ["B", 0.3944, 0.7622, 0.7612], ["O", 0.4441, 0.3733, 0.2962], ["O", 0.4318, 0.8248, 0.3191], ["O", 0.5219, 0.5269, 0.836], ["O", 0.4891, 0.6425, 0.3628], ["O", 0.6569, 0.8333, 0.6706], ["B", 0.9262, 0.6382, 0.3847], ["O", 0.1697, 0.6599, 0.3343], ["B", 0.4395, 0.0251, 0.4682], ["O", 0.8086, 0.7494, 0.6796], ["B", 0.1334, 0.9855, 0.8603], ["O", 0.6232, 0.5187, 0.6616], ["O", 0.4595, 0.86, 0.8725], ["Ta", 0.6356, 0.4616, 0.5907], ["O", 0.1162, 0.7633, 0.4654], ["B", 0.2299, 0.968, 0.6496], ["O", 0.2759, 0.8897, 0.3691], ["O", 0.0815, 0.1083, 0.2346], ["Ta", 0.157, 0.9241, 0.4284], ["O", 0.5605, 0.4937, 0.4195], ["O", 0.7057, 0.2058, 0.2644], ["Ta", 0.3303, 0.6222, 0.3283], ["B", 0.7457, 0.0192, 0.7685], ["O", 0.1178, 0.8809, 0.8294], ["O", 0.6792, 0.2612, 0.5096], ["B", 0.7863, 0.8525, 0.6672], ["O", 0.3397, 0.4522, 0.7601], ["Ta", 0.9451, 0.5297, 0.7165], ["O", 0.2406, 0.0565, 0.8914], ["O", 0.2417, 0.0713, 0.6206], ["O", 0.0611, 0.7191, 0.742], ["O", 0.8227, 0.6567, 0.3951], ["O", 0.6722, 0.0333, 0.3521], ["B", 0.9423, 0.1057, 0.6496], ["B", 0.1339, 0.6749, 0.4942], ["B", 0.7178, 0.6211, 0.6997], ["O", 0.4547, 0.3262, 0.5949], ["O", 0.6124, 0.19, 0.7825], ["O", 0.0931, 0.5014, 0.7372], ["B", 0.1688, 0.7658, 0.3542], ["O", 0.6623, 0.1204, 0.5795], ["O", 0.3668, 0.6186, 0.8853], ["O", 0.2704, 0.3145, 0.8635], ["O", 0.4094, 0.2818, 0.3803], ["O", 0.8955, 0.9691, 0.6514], ["Ta", 0.1983, 0.8884, 0.7592], ["B", 0.5123, 0.3574, 0.4127], ["O", 0.9063, 0.2416, 0.3917], ["O", 0.3285, 0.566, 0.2666], ["O", 0.2241, 0.2359, 0.3261], ["O", 0.0485, 0.7603, 0.3712], ["B", 0.5836, 0.4371, 0.2998], ["O", 0.9279, 0.5212, 0.3875], ["O", 0.4475, 0.7526, 0.7149], ["O", 0.9828, 0.5825, 0.6489], ["O", 0.7879, 0.5652, 0.7314], ["O", 0.8317, 0.8598, 0.5158], ["Ta", 0.6677, 0.6747, 0.372], ["O", 0.0648, 0.9524, 0.7426], ["H", 0.3394, 0.2118, 0.2385], ["H", 0.7988, 0.2808, 0.2636], ["H", 0.0012, 0.8786, 0.2579], ["H", 0.1278, 0.2047, 0.2389], ["H", 0.2252, 0.115, 0.9136], ["H", 0.4449, 0.8671, 0.9085], ["H", 0.9868, 0.456, 0.901], ["H", 0.3217, 0.2688, 0.8623]]}, "structure_after_r2scan": {"lattice_angstrom": [[11.46, 0.0, 0.0], [-5.73, 9.924, 0.0], [0.0, 0.0, 26.017]], "sites_fractional": [["Mo", 0.154, 0.5947, 0.0744], ["Se", 0.8209, 0.2619, 0.0098], ["Se", 0.8216, 0.2613, 0.1377], ["Mo", 0.3219, 0.928, 0.0742], ["Se", 0.9874, 0.5945, 0.0105], ["Se", 0.9871, 0.5938, 0.1385], ["Mo", 0.1536, 0.0941, 0.0739], ["Se", 0.8201, 0.7603, 0.0102], ["Se", 0.8199, 0.7608, 0.1383], ["Mo", 0.3206, 0.4281, 0.0743], ["Se", 0.9871, 0.0942, 0.01], ["Se", 0.9871, 0.0952, 0.1375], ["Mo", 0.4875, 0.7607, 0.0742], ["Se", 0.1547, 0.4289, 0.0101], ["Se", 0.1539, 0.4279, 0.1382], ["Mo", 0.4875, 0.2606, 0.0743], ["Se", 0.1532, 0.9256, 0.0107], ["Se", 0.154, 0.9269, 0.1368], ["Mo", 0.6533, 0.5941, 0.0743], ["Se", 0.3211, 0.2613, 0.0105], ["Se", 0.3202, 0.2605, 0.1382], ["Mo", 0.8206, 0.9275, 0.074], ["Se", 0.4873, 0.5941, 0.0103], ["Se", 0.487, 0.5943, 0.1384], ["Mo", 0.6544, 0.0948, 0.0739], ["Se", 0.3211, 0.7613, 0.0104], ["Se", 0.3211, 0.7612, 0.1383], ["Mo", 0.8209, 0.4279, 0.0742], ["Se", 0.4877, 0.0946, 0.01], ["Se", 0.4884, 0.0945, 0.1382], ["Mo", 0.986, 0.7596, 0.0744], ["Se", 0.654, 0.4278, 0.0103], ["Se", 0.6539, 0.4275, 0.1382], ["Mo", 0.9879, 0.2619, 0.0737], ["Se", 0.6539, 0.9275, 0.0102], ["Se", 0.6542, 0.928, 0.138], ["O", 0.0777, 0.221, 0.646], ["O", 0.7717, 0.8617, 0.348], ["B", 0.9711, 0.9123, 0.5081], ["B", 0.4033, 0.7619, 0.8593], ["O", 0.2168, 0.4847, 0.5096], ["O", 0.2095, 0.302, 0.5547], ["O", 0.5232, 0.1452, 0.3114], ["O", 0.6815, 0.7503, 0.4441], ["O", 0.6136, 0.6494, 0.7332], ["B", 0.6353, 0.2448, 0.2854], ["O", 0.1346, 0.8742, 0.6374], ["O", 0.7165, 0.3874, 0.606], ["O", 0.9764, 0.3979, 0.2854], ["O", 0.7631, 0.5188, 0.8351], ["Ta", 0.0181, 0.4287, 0.35], ["O", 0.4149, 0.739, 0.8064], ["O", 0.2449, 0.6933, 0.4796], ["B", 0.2659, 0.3978, 0.5179], ["O", 0.041, 0.9642, 0.4625], ["O", 0.8169, 0.3774, 0.6971], ["O", 0.6571, 0.5727, 0.307], ["O", 0.9409, 0.4935, 0.7987], ["O", 0.4289, 0.66, 0.4789], ["O", 0.5007, 0.0082, 0.42], ["O", 0.782, 0.1707, 0.794], ["B", 0.1531, 0.9449, 0.2516], ["O", 0.0885, 0.6774, 0.5443], ["O", 0.3155, 0.0169, 0.456], ["O", 0.1527, 0.0432, 0.3702], ["Ta", 0.4463, 0.4801, 0.7064], ["O", 0.85, 0.1854, 0.6491], ["B", 0.3634, 0.2983, 0.3252], ["B", 0.8492, 0.4592, 0.8475], ["O", 0.5467, 0.2992, 0.4396], ["O", 0.3748, 0.4134, 0.4904], ["O", 0.5848, 0.6215, 0.5531], ["O", 0.5391, 0.4042, 0.7572], ["O", 0.1115, 0.8109, 0.2588], ["O", 0.8071, 0.7728, 0.8082], ["O", 0.1995, 0.466, 0.358], ["O", 0.8462, 0.0214, 0.7641], ["O", 0.6662, 0.3775, 0.2866], ["Ta", 0.9421, 0.9461, 0.7926], ["O", 0.5573, 0.1746, 0.6801], ["Ta", 0.8364, 0.0586, 0.3695], ["O", 0.0282, 0.8877, 0.5484], ["B", 0.0629, 0.4994, 0.7873], ["B", 0.2961, 0.6115, 0.4901], ["B", 0.7759, 0.8763, 0.4633], ["O", 0.337, 0.4668, 0.6505], ["O", 0.6345, 0.4624, 0.5073], ["O", 0.8224, 0.651, 0.5831], ["B", 0.1263, 0.1229, 0.339], ["O", 0.0248, 0.0479, 0.8536], ["Ta", 0.3294, 0.5137, 0.8324], ["O", 0.3679, 0.2878, 0.6926], ["Ta", 0.7182, 0.2456, 0.6439], ["Ta", 0.487, 0.9869, 0.3469], ["B", 0.5832, 0.8797, 0.7075], ["Ta", 0.2597, 0.2818, 0.6225], ["O", 0.6351, 0.9921, 0.7389], ["O", 0.7625, 0.3163, 0.8495], ["O", 0.9989, 0.1018, 0.3345], ["Ta", 0.5411, 0.5817, 0.4855], ["Ta", 0.0071, 0.7403, 0.5919], ["O", 0.1504, 0.4896, 0.8202], ["Ta", 0.6738, 0.5814, 0.7974], ["B", 0.6175, 0.3461, 0.4848], ["O", 0.2891, 0.0299, 0.2519], ["O", 0.3331, 0.1136, 0.7847], ["O", 0.8067, 0.9925, 0.4373], ["B", 0.7126, 0.2358, 0.8083], ["Ta", 0.4667, 0.2126, 0.738], ["O", 0.2938, 0.0243, 0.6962], ["O", 0.4944, 0.0465, 0.5097], ["O", 0.3288, 0.8661, 0.7685], ["B", 0.6036, 0.1517, 0.5335], ["O", 0.9257, 0.5193, 0.8919], ["B", 0.3967, 0.8, 0.7629], ["O", 0.4542, 0.3683, 0.2876], ["O", 0.4309, 0.8298, 0.3115], ["O", 0.5237, 0.5628, 0.8343], ["O", 0.4968, 0.6542, 0.3569], ["O", 0.6557, 0.8657, 0.6696], ["B", 0.9277, 0.6394, 0.3782], ["O", 0.1728, 0.6582, 0.332], ["B", 0.4405, 0.0266, 0.4619], ["O", 0.807, 0.7811, 0.676], ["B", 0.1246, 0.0148, 0.8619], ["O", 0.6231, 0.5488, 0.6593], ["O", 0.433, 0.8844, 0.876], ["Ta", 0.6349, 0.4912, 0.5883], ["O", 0.0892, 0.7592, 0.4601], ["B", 0.2232, 0.0035, 0.6505], ["O", 0.2772, 0.8907, 0.3639], ["O", 0.0556, 0.9808, 0.2492], ["Ta", 0.1526, 0.9244, 0.421], ["O", 0.5604, 0.5056, 0.4149], ["O", 0.7173, 0.2095, 0.2617], ["Ta", 0.3383, 0.6282, 0.3215], ["B", 0.7525, 0.0633, 0.7649], ["O", 0.1135, 0.9143, 0.8288], ["O", 0.6672, 0.2756, 0.509], ["B", 0.7844, 0.8847, 0.6646], ["O", 0.3427, 0.489, 0.7595], ["Ta", 0.9433, 0.5589, 0.7158], ["O", 0.2215, 0.0731, 0.8979], ["O", 0.2389, 0.1065, 0.6202], ["O", 0.065, 0.7478, 0.7426], ["O", 0.826, 0.6598, 0.3901], ["O", 0.6718, 0.0315, 0.3447], ["B", 0.9391, 0.1382, 0.6477], ["B", 0.1385, 0.7069, 0.4954], ["B", 0.7173, 0.6527, 0.697], ["O", 0.4538, 0.3596, 0.5937], ["O", 0.6012, 0.2148, 0.7812], ["O", 0.0883, 0.5251, 0.7354], ["B", 0.1711, 0.7679, 0.3479], ["O", 0.6466, 0.1389, 0.5802], ["O", 0.3642, 0.6467, 0.8863], ["O", 0.274, 0.3475, 0.8638], ["O", 0.4057, 0.2958, 0.3743], ["O", 0.8932, 0.0014, 0.6481], ["Ta", 0.1955, 0.9198, 0.76], ["B", 0.5035, 0.3681, 0.409], ["O", 0.9114, 0.2494, 0.3801], ["O", 0.3396, 0.5721, 0.2603], ["O", 0.23, 0.2269, 0.3126], ["O", 0.05, 0.7619, 0.3644], ["B", 0.5925, 0.4395, 0.2934], ["O", 0.9275, 0.5218, 0.3779], ["O", 0.451, 0.7872, 0.7172], ["O", 0.983, 0.6146, 0.6486], ["O", 0.7892, 0.5999, 0.7294], ["O", 0.8382, 0.8801, 0.5083], ["Ta", 0.6746, 0.682, 0.3651], ["O", 0.061, 0.9791, 0.7401], ["H", 0.318, 0.1226, 0.2443], ["H", 0.8074, 0.2854, 0.2552], ["H", 0.0149, 0.7572, 0.2569], ["H", 0.0846, 0.0718, 0.2384], ["H", 0.2049, 0.1296, 0.9209], ["H", 0.4171, 0.8868, 0.9124], ["H", 0.9647, 0.4678, 0.9046], ["H", 0.3213, 0.2974, 0.865]]}, "definitions": "The barrier for holes is the channel's valence edge less the insulator's, and that for electrons is the insulator's conduction edge less the channel's. By our own rule, the glass's valence edge passes over one filled level for every 20 anions, which in oxides usually puts it 0.2 to 0.7 eV under the highest, and with nitrogen can put it further. Its conduction edge passes over up to as many empty levels that are spread over fewer than ten atoms.", "run_times": ["r²SCAN and HSE06 on the channel in our DFT code, 2 runs (3 to 12 atoms): 10 to 58 s each on 16 vCPUs (AMD EPYC).", "melt, quench and vibrations of the glass with PET-MAD, 6 runs (116 atoms): 1,143 to 2,749 s each on 4 vCPUs (AMD EPYC, Intel Xeon).", "r²SCAN relaxation of the glass in our DFT code, 6 runs (116 atoms): 215 to 746 s each on 16 vCPUs (AMD EPYC, Intel Xeon).", "levels of the glass in our DFT code, once with HSE06 and twice with dielectric-dependent PBE0, 6 runs (116 atoms): 225 to 488 s each on 16 vCPUs (AMD EPYC, Intel Xeon).", "melt and quench of the film with PET-MAD, 16 runs (145 atoms): 2,550 to 3,404 s each on 4 vCPUs (AMD EPYC).", "relaxation of the sheet on the film with PET-MAD and D3, 16 runs (181 atoms): 403 to 692 s each on 4 vCPUs (AMD EPYC).", "r²SCAN+rVV10 relaxation of the stack in our DFT code, 16 runs (181 atoms): 81 to 337 s each on 16 vCPUs (AMD EPYC, Intel Xeon)."]}